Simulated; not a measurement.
{"material": "amorphous Si₆₃Al₃₇ oxynitride with 19% N", "family": "silicate glasses and oxynitrides", "design": {"base": "Al", "second": "Si", "second_percent": 63, "third": null, "third_percent": 0, "fourth": null, "fourth_percent": 0, "nitrogen": 19}, "nominal_atomic_percent": {"Al": 13.92, "N": 11.85, "O": 50.52, "Si": 23.71}, "method": "One cell of this glass, which learned potentials quenched from the melt and DFT then relaxed. One cell's values scatter about the glass's. Springs kept the hot anions from pairing. So fast a quench leaves more disorder than a real glass has, and the composition may really crystallise or unmix. VASP then calculated the cells in r²SCAN+rVV10 at one k-point, without spin. A cell counts as relaxed if no force is over 0.15 eV/Å. A learned potential proposes how the ions follow a strain or a field, and directions in which it slides are pinned. That can leave one cell's modulus a fifth too high. The moduli are Voigt's averages, an upper bound. Neighbours are counted within 1.32 times the cation's usual distance to its three nearest anions, and their means are over the cations. The mean bond length averages each kind of bond's median. The formation energy is from the elements' crystals and molecules, whose runs had their own cutoff and k-meshes, with no correction. The electrons' responses are plain r²SCAN's. The spectrum is of independent electrons on a finer mesh, with the empty bands raised by HSE06's shift. Tauc's line is fitted where α is 30,000 to 200,000 per cm, and no gap is given where it ends well below the cells' lowest transitions. The index is at 633 nm, from ε∞ in a finite field, with that spectrum's dispersion.", "check_against_measurements": {"summary": "Against measurements on dense films and bulk glasses of oxides and oxynitrides, this method's mean error, and its root-mean-square error in a change, were: density 1% low and 5% (45 cases); Young's modulus 18% low and 21% (29 cases); index 1% high and 3% (34 cases); dielectric constant κ 3% low and 37% (76 cases); Tauc gap 13% low and 23% (31 cases, and 1 with no value). Over amorphous materials of all sorts, they were 1% high and 2% for 50 bond lengths, and 1% high and 13% for 53 coordination numbers. No formation energy or thermal conductivity was compared.", "properties": {"density": {"bar": "met", "least_change_taken_as_resolved": "12%"}, "Young's modulus": {"bar": "missed, with an error in a change of 21% (23% among films), against a bar of 11% and 64% for predicting no change", "least_change_taken_as_resolved": "26%"}, "refractive index": {"bar": "missed, with an error in a change of 4.1% among films, against a bar of 3.5% and 19% for predicting no change", "least_change_taken_as_resolved": "7%"}, "dielectric constant κ": {"bar": "missed, with an error in a change of 37% (45% among films), against a bar of 15% and 90% for predicting no change", "least_change_taken_as_resolved": "45%"}, "Tauc gap": {"bar": "missed, with an error in a change of 23%, against a bar of 9% and 39% for predicting no change", "least_change_taken_as_resolved": "26%"}, "mean bond length": {"bar": "missed, with an error in a change of 2.7% among films, against a bar of 2% and 22% for predicting no change", "least_change_taken_as_resolved": "4%"}, "mean coordination number": {"bar": "missed, with an error in a change of 13% (15% among films), against a bar of 10% and 69% for predicting no change", "least_change_taken_as_resolved": "17%"}}}, "atoms_in_the_cell": {"Al": 14, "N": 12, "O": 51, "Si": 24}, "density_g_per_cm3": 2.495, "youngs_modulus_gpa": 107.475, "mean_coordination": 4.053, "mean_bond_length_angstrom": 1.707, "formation_energy_ev_per_atom": -2.6, "static_dielectric_constant": 5.548, "refractive_index": 1.599, "tauc_gap_ev": 5.932, "bulk_modulus_gpa": 76.912, "shear_modulus_gpa": 42.41, "electronic_dielectric_constant": 2.517, "hse06_gap_between_levels_at_gamma_ev": 4.908, "failures": [], "structure_from_the_learned_potential": {"cubic_cell_side_angstrom": 11.092, "positions_angstrom": {"Al": [[1.037, 4.603, 4.635], [7.454, 10.469, 5.438], [9.721, 1.846, 8.772], [3.233, 10.796, 8.909], [6.79, 9.017, 8.914], [10.046, 9.849, 3.5], [10.23, 0.527, 5.952], [4.63, 5.455, 2.625], [7.634, 4.568, 2.449], [4.951, 1.945, 10.323], [10.303, 0.085, 0.025], [7.749, 2.361, 6.573], [2.063, 3.204, 2.581], [4.969, 6.261, 8.769]], "N": [[9.138, 1.254, 10.39], [3.678, 0.442, 10.728], [3.879, 5.501, 7.585], [2.214, 11.082, 1.655], [0.525, 10.647, 3.988], [5.079, 6.202, 0.975], [2.447, 5.431, 5.488], [3.806, 8.789, 1.093], [7.629, 3.851, 5.545], [4.226, 7.746, 6.024], [2.615, 2.91, 6.812], [2.699, 9.035, 3.819]], "O": [[0.135, 2.659, 8.4], [2.846, 0.6, 4.903], [4.056, 7.299, 9.841], [6.003, 7.618, 8.077], [6.127, 4.979, 3.531], [0.65, 1.325, 6.041], [1.958, 3.041, 4.371], [4.733, 10.485, 7.975], [1.824, 9.722, 6.251], [0.746, 1.975, 2.49], [9.854, 8.26, 2.903], [9.228, 10.34, 5.09], [6.807, 9.026, 6.177], [8.705, 3.403, 3.15], [8.396, 6.097, 2.549], [7.04, 10.999, 3.829], [10.896, 8.907, 7.644], [6.86, 10.911, 9.158], [2.26, 1.036, 8.519], [0.701, 0.94, 10.739], [1.689, 7.228, 1.91], [8.262, 2.502, 8.15], [6.776, 0.728, 6.592], [6.113, 5.329, 9.67], [9.82, 0.161, 7.727], [6.21, 8.518, 10.679], [5.009, 10.979, 2.066], [5.264, 1.895, 8.596], [3.549, 4.155, 2.452], [8.603, 7.854, 0.617], [10.426, 10.854, 1.837], [5.272, 9.254, 4.132], [1.773, 7.347, 7.304], [2.222, 9.42, 8.848], [10.603, 6.268, 1.143], [1.014, 4.775, 2.777], [7.845, 10.405, 0.383], [10.387, 9.821, 10.054], [2.383, 3.533, 9.393], [6.838, 4.177, 0.963], [3.982, 7.076, 3.267], [4.46, 3.713, 10.863], [8.446, 8.964, 8.539], [6.46, 6.312, 5.784], [10.477, 4.242, 5.016], [9.151, 1.903, 5.461], [6.717, 8.919, 2.144], [6.402, 1.521, 0.01], [4.929, 4.005, 5.632], [2.399, 2.623, 0.748], [1.91, 5.162, 0.326]], "Si": [[7.619, 0.664, 10.542], [9.102, 3.453, 4.702], [2.898, 8.108, 2.391], [1.968, 10.287, 4.764], [0.745, 0.39, 2.522], [3.503, 4.316, 6.401], [2.117, 1.033, 0.283], [5.761, 4.908, 0.067], [2.997, 6.601, 6.613], [5.936, 7.699, 6.426], [1.409, 8.885, 7.589], [0.996, 5.822, 1.522], [5.867, 0.541, 7.998], [2.044, 1.902, 5.545], [9.856, 9.74, 8.557], [3.755, 10.53, 1.138], [6.021, 10.121, 2.998], [2.767, 3.913, 10.874], [1.725, 2.514, 8.266], [4.72, 7.643, 0.142], [7.421, 8.904, 0.709], [4.071, 8.279, 4.474], [9.387, 7.111, 1.864], [6.302, 4.784, 5.193]]}}, "structure_relaxed_by_dft": {"cubic_cell_side_angstrom": 11.065, "positions_angstrom": {"Al": [[1.034, 4.594, 4.598], [7.454, 10.434, 5.439], [9.699, 1.862, 8.799], [3.325, 10.696, 8.921], [6.592, 9.095, 8.832], [10.007, 9.84, 3.488], [10.199, 0.535, 5.973], [4.624, 5.449, 2.598], [7.623, 4.539, 2.428], [4.938, 1.951, 10.332], [10.292, 0.101, 0.035], [7.751, 2.383, 6.572], [2.041, 3.201, 2.545], [4.951, 6.244, 8.73]], "N": [[9.172, 1.365, 10.47], [3.7, 0.421, 10.709], [3.839, 5.483, 7.562], [2.225, 11.061, 1.671], [0.513, 10.622, 3.975], [5.091, 6.199, 0.954], [2.432, 5.412, 5.456], [3.799, 8.771, 1.1], [7.62, 3.856, 5.53], [4.186, 7.743, 6.018], [2.619, 2.883, 6.769], [2.642, 8.978, 3.815]], "O": [[0.184, 2.559, 8.388], [2.85, 0.574, 4.871], [4.055, 7.292, 9.806], [5.969, 7.578, 8.032], [6.108, 4.924, 3.49], [0.659, 1.305, 6.013], [1.959, 3.027, 4.329], [5.013, 10.289, 8.194], [1.792, 9.7, 6.256], [0.726, 1.973, 2.451], [9.799, 8.261, 2.877], [9.221, 10.318, 5.1], [6.768, 8.989, 6.105], [8.684, 3.365, 3.128], [8.369, 6.077, 2.545], [7.045, 10.979, 3.834], [10.841, 8.907, 7.691], [7.014, 11.038, 9.228], [2.381, 0.937, 8.389], [0.761, 0.832, 10.635], [1.707, 7.175, 1.86], [8.231, 2.509, 8.165], [6.794, 0.725, 6.609], [6.097, 5.294, 9.607], [9.756, 0.183, 7.734], [6.154, 8.595, 10.641], [5.016, 10.986, 2.063], [5.205, 1.852, 8.592], [3.516, 4.171, 2.391], [8.526, 7.849, 0.595], [10.416, 10.818, 1.821], [5.199, 9.288, 4.123], [1.717, 7.318, 7.27], [2.27, 9.354, 8.83], [10.549, 6.278, 1.108], [0.987, 4.758, 2.737], [7.814, 10.467, 0.497], [10.19, 9.799, 10.056], [2.439, 3.391, 9.373], [6.859, 4.178, 0.925], [3.986, 7.056, 3.257], [4.457, 3.712, 10.842], [8.276, 9.006, 8.432], [6.407, 6.292, 5.715], [10.457, 4.231, 4.998], [9.141, 1.913, 5.47], [6.67, 8.893, 2.146], [6.393, 1.608, 0.069], [4.912, 3.976, 5.61], [2.403, 2.591, 0.746], [1.843, 5.108, 0.262]], "Si": [[7.653, 0.769, 10.631], [9.083, 3.445, 4.68], [2.879, 8.078, 2.381], [1.941, 10.248, 4.762], [0.747, 0.389, 2.52], [3.484, 4.302, 6.372], [2.133, 1.001, 0.276], [5.771, 4.907, 0.044], [2.955, 6.58, 6.59], [5.903, 7.669, 6.39], [1.382, 8.858, 7.596], [0.961, 5.798, 1.474], [6.0, 0.575, 8.072], [2.051, 1.884, 5.502], [9.72, 9.718, 8.535], [3.759, 10.503, 1.163], [6.009, 10.113, 3.005], [2.766, 3.881, 10.838], [1.773, 2.409, 8.217], [4.714, 7.642, 0.137], [7.381, 8.944, 0.705], [4.037, 8.266, 4.465], [9.327, 7.113, 1.837], [6.277, 4.756, 5.152]]}}, "run_times": ["melt and quench on the learned potential PET-MAD-S 1.6 (with VASP's single points, to correct its pressure), 6 runs (101 atoms): 2,786 to 7,246 s each on 4 vCPUs (AMD EPYC, Intel Xeon).", "r²SCAN+rVV10 relaxation in VASP, 6 runs (101 atoms): 277 to 835 s each on 16 vCPUs (AMD EPYC, Intel Xeon).", "r²SCAN response to a field in VASP, 4 runs (101 atoms): 467 to 1,334 s each on 16 vCPUs (AMD EPYC, Intel Xeon).", "r²SCAN+rVV10 force constants in VASP, 4 runs (101 atoms): 384 to 692 s each on 16 vCPUs (AMD EPYC, Intel Xeon).", "r²SCAN+rVV10 elastic constants in VASP, 6 runs (101 atoms): 530 to 1,155 s each on 16 vCPUs (AMD EPYC, Intel Xeon).", "HSE06 levels in VASP, 4 runs (101 atoms): 84 to 201 s each on 16 vCPUs (AMD EPYC, Intel Xeon).", "r²SCAN optical spectrum in VASP, 4 runs (101 atoms): 309 to 611 s each on 16 vCPUs (AMD EPYC, Intel Xeon)."]}